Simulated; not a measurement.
{"title": "The residual resistivity of TiSi (FeB type) with a long-range order of 0.90", "composition, at.%": {"Ti": 50.0, "Si": 50.0}, "the perfect crystal": "TiSi (FeB type), Pnma (62)", "series": ["The residual resistivity of TiSi (FeB type) as it loses its order", "The residual resistivity of silicides with a long-range order of about 0.9"], "method": "The Kubo–Greenwood formula, summed by our own script on the levels and velocities of plane-wave PAW DFT in VASP 6.6.1, in PBEsol, r²SCAN and LDA, all on structures that PBEsol relaxed at 400 eV on 2×2×2 k-points. Each method has one self-consistent run on each cell, on 8 other inequivalent k-points, at 400 eV, with a Gaussian smearing of 0.1 eV and the PBE PAW datasets Si and Ti_pv. The moments are collinear and began parallel, but were free to turn over, and no other magnetic order was tried. Each spin's resistivity is fitted alone, and the two are combined in parallel, as if no spin flipped. PBEsol comes first, since r²SCAN tends to overestimate metals' moments. Since weak moments are easily lost, each run's charge first settled without spin, and moments of 1.2 μB on each Ti then had 20 steps of plain mixing, before Pulay's. The atoms' relaxation had no spin. The perfect crystal was run without spin. A periodic cell conducts perfectly by itself, so each one's conductivity, as a mean over directions, was summed with an added scattering rate η of 0.1 to 0.5 eV (a Lorentzian's half width), and fitted to 1/(ρ + aη) + cη. The result is the cells' mean ρ, and the extrapolation is our own. The atoms are at rest, so it leaves out phonons, as well as grain boundaries, surfaces, spin–orbit coupling and localisation beyond the cell.", "structures found by": "Three supercells of different shapes each had 96 Ti and 96 Si sites. In each, 5 random atoms of each element swapped places. The long-range order is 1 less the shares of each element's sites that hold the other, so that 0 is random. Each cell was shaken and relaxed on the learned potential PET-MAD, and PBEsol then relaxed its atoms and its cell. The disorder is frozen in, and wasn't annealed. We didn't calculate whether the crystal would hold so much, or would hold it in this form, so a real film may instead have other defects, clusters or a second phase.", "our tests": "We compared about 680 of our results with about 3 defects for each 100 sites, in PBEsol, with the dilute limit by another method and program, which they needn't match exactly. In hosts with ample carriers, about 530 defects with no spin gave a median of 0.99 times that limit, with four fifths between 0.78 and 1.22 times, and all between 0.3 and 2.5. Another 70 weak scatterers, whose limit is under 5 µΩ·cm, gave 0.8 to 2.3 times, and 34 that were run with spin 0.2 to 1.9. In semimetals and other hosts with few carriers, 46 gave 0.1 to 3.3 times. That leaves out the cases that we call unresolved and ten whose guests lay in another place, and no larger amount was compared. The functionals share these errors, so their spread is no bound on them.", "lab check": "This method narrowly passed its lab check on crystals. r²SCAN (or PBEsol, for three with moments) was off by a factor of 1.32 on average, where our limit for passing is 1.35, against the measured residual resistivities of 21 crystals with 2 to 26% of vacancies or solutes. It gave 0.6 to 1.3 times the measured value, but 3.5 times for one nitride whose perfect crystal is unstable. It put in the right order all ten pairs that differ only in amount, and whose measured values differ by over 20%. None had interstitials or exchanged atoms, and none was of NiAl, TiN, Ru, Mo, Rh or Ir.", "doubts": ["Its moments began parallel, and its electrons' spins never flip. Unaligned moments or spin–orbit coupling could raise the value. r²SCAN tends to overestimate metals' moments.", "Some of these results are doubtful; see the notes after them."], "results": {"PBEsol": {"the residual resistivity, in µΩ·cm": 167, "the same from each cell alone, µΩ·cm": [169, 179, 155], "the same from η of 0.2 to 0.6 eV, µΩ·cm": 171, "the same for each spin alone, along the starting moments and against them, as a mean over the cells with spin, µΩ·cm": [340, 330], "the same for the perfect crystal, which should give zero, µΩ·cm": 35.9, "states at the Fermi level, per eV and atom": 0.49, "the perfect crystal's states there": 0.27, "energy over the perfect crystal, eV per atom": 0.143, "mean and largest size of an atom's moment, μB": [0.0, 0.02], "each cell's net moment and the sum of its atoms' moments' sizes, μB": [[0.0, 0.0], [0.0, 0.0], [0.0, 0.0]]}, "r²SCAN": {"the residual resistivity, in µΩ·cm": 169, "the same from each cell alone, µΩ·cm": [171, 180, 155], "the same from η of 0.2 to 0.6 eV, µΩ·cm": 173, "the same for each spin alone, along the starting moments and against them, as a mean over the cells with spin, µΩ·cm": [330, 340], "the same for the perfect crystal, which should give zero, µΩ·cm": 35.7, "states at the Fermi level, per eV and atom": 0.43, "the perfect crystal's states there": 0.24, "energy over the perfect crystal, eV per atom": 0.152, "mean and largest size of an atom's moment, μB": [0.02, 0.74], "each cell's net moment and the sum of its atoms' moments' sizes, μB": [[4.3, 5.1], [2.8, 4.2], [1.4, 1.8]]}, "LDA": {"the residual resistivity, in µΩ·cm": 168, "the same from each cell alone, µΩ·cm": [169, 179, 156], "the same from η of 0.2 to 0.6 eV, µΩ·cm": 171, "the same for each spin alone, along the starting moments and against them, as a mean over the cells with spin, µΩ·cm": [340, 340], "the same for the perfect crystal, which should give zero, µΩ·cm": 36.3, "states at the Fermi level, per eV and atom": 0.5, "the perfect crystal's states there": 0.28, "energy over the perfect crystal, eV per atom": 0.145, "mean and largest size of an atom's moment, μB": [0.0, 0.0], "each cell's net moment and the sum of its atoms' moments' sizes, μB": [[0.0, 0.0], [0.0, 0.0], [0.0, 0.0]]}}, "the methods' range, as % of their mean": 1, "each element's rough share of the states at the Fermi level within the atoms' spheres, in PBEsol, %": {"Ti": 94, "Si": 6}, "the relaxed cells, in PBEsol": {"density, g/cm³": 4.29, "the perfect crystal's density, g/cm³": 4.34, "swelling over the perfect crystal with as many sites, % by volume (unsure by 0.5 points or more)": 1.3, "the largest principal strain of any cell against the perfect crystal, at equal volumes, % (unsure by up to 2 points)": 1.4, "rms move of the atoms from their sites, Å": 0.19, "shortest and typical distance from an atom of the first element to the nearest of the second, Å": {"Si–Si": [2.27, 2.39], "Si–Ti": [2.4, 2.54], "Ti–Ti": [2.42, 3.1]}}, "the first cell": {"vectors, Å": [[-12.932, 0.0, -0.038], [-0.001, -14.606, -0.003], [0.043, 0.004, 14.971]], "atoms, Å": [["Si", -2.98, -10.06, 4.25], ["Si", -0.43, -8.21, 1.7], ["Si", -6.27, -10.07, 3.21], ["Si", -2.95, -10.04, 9.23], ["Si", -3.46, -8.22, 5.73], ["Si", -0.27, -8.23, 6.74], ["Si", -6.14, -10.07, 8.19], ["Si", -3.18, -9.96, 14.22], ["Si", -3.49, -8.18, 10.67], ["Si", -0.26, -8.22, 11.72], ["Si", -6.12, -10.01, 13.17], ["Si", -2.92, -6.4, 4.2], ["Si", -3.54, -4.48, 0.67], ["Si", -0.18, -4.57, 1.98], ["Si", -6.29, -6.37, 3.19], ["Si", -2.8, -6.36, 9.19], ["Si", -3.47, -4.58, 5.65], ["Si", -0.21, -4.56, 6.81], ["Si", -6.08, -6.25, 8.12], ["Si", -0.82, -4.56, 14.76], ["Si", -2.85, -6.33, 14.21], ["Si", -3.43, -4.54, 10.67], ["Si", -0.28, -4.53, 11.74], ["Si", -6.18, -6.33, 13.12], ["Si", -2.9, -2.75, 4.21], ["Si", -3.49, -0.91, 0.65], ["Si", -0.17, -0.94, 1.76], ["Si", -6.18, -2.7, 3.17], ["Si", -2.9, -2.7, 9.24], ["Si", -3.5, -0.93, 5.69], ["Si", -0.27, -0.88, 6.75], ["Si", -2.87, -2.75, 14.17], ["Si", -3.44, -0.85, 10.69], ["Si", -0.18, -0.74, 11.89], ["Si", -6.15, -2.7, 13.2], ["Si", -2.95, -13.71, 4.22], ["Si", -3.56, -11.93, 0.7], ["Si", -0.25, -11.92, 1.73], ["Si", -6.18, -13.74, 3.2], ["Si", -2.92, -13.68, 9.21], ["Si", -3.54, -11.9, 5.69], ["Si", -0.28, -11.88, 6.71], ["Si", -6.1, -13.71, 8.19], ["Si", -1.19, -11.11, 14.55], ["Si", -2.74, -13.64, 14.18], ["Si", -3.5, -11.85, 10.69], ["Si", -0.2, -11.88, 11.6], ["Si", -6.18, -13.68, 13.2], ["Si", -7.23, -8.26, 4.68], ["Si", -9.34, -10.03, 4.19], ["Si", -10.01, -8.21, 0.68], ["Si", -6.63, -8.19, 1.68], ["Si", -12.67, -10.05, 3.12], ["Si", -9.31, -10.07, 9.18], ["Si", -9.98, -8.24, 5.62], ["Si", -6.63, -8.19, 6.91], ["Si", -12.68, -10.09, 8.11], ["Si", -9.36, -9.99, 14.18], ["Si", -9.95, -8.25, 10.64], ["Si", -6.71, -8.19, 11.7], ["Si", -12.56, -10.08, 13.04], ["Si", -9.3, -6.46, 4.18], ["Si", -9.98, -4.6, 0.65], ["Si", -6.72, -4.54, 1.7], ["Si", -12.64, -6.46, 3.21], ["Si", -7.76, -5.43, 9.57], ["Si", -9.79, -6.48, 9.04], ["Si", -9.97, -4.6, 5.64], ["Si", -6.68, -4.53, 6.57], ["Si", -9.39, -6.41, 14.18], ["Si", -9.96, -4.52, 10.66], ["Si", -6.72, -4.47, 11.65], ["Si", -12.76, -6.39, 13.22], ["Si", -9.42, -2.73, 4.22], ["Si", -6.88, -0.91, 1.72], ["Si", -12.62, -2.72, 3.23], ["Si", -9.23, -2.72, 9.22], ["Si", -10.03, -0.93, 5.68], ["Si", -6.54, -1.25, 6.96], ["Si", -12.63, -2.66, 8.17], ["Si", -9.44, -2.74, 14.19], ["Si", -9.94, -0.87, 10.67], ["Si", -6.72, -0.87, 11.74], ["Si", -12.65, -2.74, 13.14], ["Si", -9.42, -13.66, 4.24], ["Si", -9.96, -11.79, 0.67], ["Si", -6.75, -11.9, 1.75], ["Si", -12.66, -13.68, 3.21], ["Si", -8.42, -14.42, 6.97], ["Si", -9.38, -13.62, 9.21], ["Si", -9.88, -11.88, 5.71], ["Si", -6.83, -11.93, 6.75], ["Si", -12.62, -13.68, 8.15], ["Si", -9.4, -13.67, 14.24], ["Si", -9.93, -11.83, 10.65], ["Si", -6.71, -11.85, 11.74], ["Ti", -2.12, -10.17, 1.82], ["Ti", -4.49, -8.22, 3.31], ["Ti", -1.16, -8.26, 4.31], ["Ti", -5.36, -10.13, 0.62], ["Ti", -3.51, -8.13, 0.89], ["Ti", -2.1, -10.09, 6.82], ["Ti", -4.34, -8.17, 8.13], ["Ti", -1.14, -8.3, 9.3], ["Ti", -5.33, -10.05, 5.62], ["Ti", -2.07, -10.05, 11.84], ["Ti", -4.35, -8.09, 13.07], ["Ti", -1.16, -8.35, 14.24], ["Ti", -5.3, -10.02, 10.6], ["Ti", -2.02, -6.19, 1.78], ["Ti", -4.38, -4.56, 3.08], ["Ti", -1.09, -4.57, 4.39], ["Ti", -5.33, -6.27, 0.53], ["Ti", -2.04, -6.37, 6.79], ["Ti", -4.23, -4.54, 8.04], ["Ti", -1.07, -4.47, 9.33], ["Ti", -5.3, -6.43, 5.55], ["Ti", -2.05, -6.39, 11.77], ["Ti", -4.37, -4.52, 13.06], ["Ti", -5.31, -6.32, 10.55], ["Ti", -2.03, -2.74, 1.79], ["Ti", -4.34, -0.93, 3.08], ["Ti", -1.13, -0.9, 4.34], ["Ti", -5.34, -2.67, 0.61], ["Ti", -2.06, -2.73, 6.81], ["Ti", -4.34, -0.94, 8.15], ["Ti", -1.08, -0.87, 9.38], ["Ti", -5.25, -2.79, 5.54], ["Ti", -6.67, -3.34, 8.75], ["Ti", -2.02, -2.64, 11.77], ["Ti", -4.34, -0.87, 13.1], ["Ti", -1.1, -0.98, 14.35], ["Ti", -5.16, -2.63, 10.73], ["Ti", -2.05, -13.75, 1.81], ["Ti", -4.41, -11.89, 3.12], ["Ti", -1.15, -11.86, 4.32], ["Ti", -5.35, -13.74, 0.62], ["Ti", -2.09, -13.7, 6.8], ["Ti", -4.35, -11.87, 8.1], ["Ti", -1.14, -11.86, 9.27], ["Ti", -5.33, -13.75, 5.62], ["Ti", -2.06, -13.66, 11.74], ["Ti", -4.38, -11.93, 13.08], ["Ti", -5.29, -13.67, 10.6], ["Ti", -8.52, -10.01, 1.77], ["Ti", -10.86, -8.25, 3.07], ["Ti", -11.84, -10.04, 0.54], ["Ti", -8.47, -9.99, 6.74], ["Ti", -10.8, -8.48, 7.98], ["Ti", -7.6, -8.13, 9.28], ["Ti", -11.79, -10.08, 5.53], ["Ti", -8.51, -10.03, 11.78], ["Ti", -10.84, -8.19, 13.05], ["Ti", -7.55, -8.18, 14.28], ["Ti", -11.76, -10.03, 10.49], ["Ti", -8.53, -6.38, 1.74], ["Ti", -10.81, -4.59, 3.11], ["Ti", -7.62, -4.51, 4.24], ["Ti", -11.83, -6.4, 0.61], ["Ti", -8.51, -6.4, 6.79], ["Ti", -10.8, -4.35, 8.04], ["Ti", -11.79, -6.42, 5.59], ["Ti", -12.47, -6.42, 8.3], ["Ti", -8.57, -6.39, 11.76], ["Ti", -10.82, -4.6, 13.05], ["Ti", -7.59, -4.56, 14.26], ["Ti", -11.73, -6.36, 10.77], ["Ti", -8.55, -2.86, 1.81], ["Ti", -10.88, -0.87, 3.26], ["Ti", -7.6, -0.91, 4.45], ["Ti", -11.85, -2.88, 0.57], ["Ti", -9.96, -0.96, 0.86], ["Ti", -8.57, -2.76, 6.75], ["Ti", -10.76, -0.87, 8.09], ["Ti", -7.58, -0.78, 9.33], ["Ti", -11.78, -2.74, 5.61], ["Ti", -8.52, -2.67, 11.8], ["Ti", -10.83, -0.83, 13.13], ["Ti", -7.61, -0.9, 14.28], ["Ti", -11.75, -2.68, 10.59], ["Ti", -8.58, -13.58, 1.84], ["Ti", -10.85, -11.85, 3.09], ["Ti", -7.59, -11.92, 4.3], ["Ti", -11.64, -13.71, 0.73], ["Ti", -10.83, -11.84, 8.08], ["Ti", -7.53, -11.87, 9.34], ["Ti", -11.8, -13.66, 5.58], ["Ti", -8.54, -13.64, 11.8], ["Ti", -10.72, -11.83, 13.02], ["Ti", -7.55, -11.82, 14.3], ["Ti", -11.73, -13.64, 10.56], ["Ti", -0.12, -13.19, 13.69]]}, "notes_on_the_results": {"doubts": ["The perfect crystal should give zero, but gives 36 µΩ·cm in PBEsol, 36 µΩ·cm in r²SCAN and 36 µΩ·cm in LDA, as the fit can take low transitions between a crystal's own bands for scattering. This value may be too high by about as much.", "The perfect crystal has few or slow carriers, which so few k-points sample poorly, so with few or weak defects the value may be off severalfold."]}, "run_times": ["relaxations with the learned potential PET-MAD, and not DFT, 4 runs (192 atoms): 37 to 73 s each on 4 vCPUs (AMD EPYC, Intel Xeon).", "PBEsol relaxation, in VASP, 8 runs (192 atoms): 1,327 to 6,099 s each on 32 vCPUs (AMD EPYC, Intel Xeon).", "r²SCAN single point with optical matrix elements, in VASP, 6 runs (192 atoms): 2,264 to 12,851 s each on 32 vCPUs (AMD EPYC).", "PBEsol single point with optical matrix elements, in VASP, 6 runs (192 atoms): 1,622 to 10,661 s each on 32 vCPUs (AMD EPYC, Intel Xeon).", "LDA single point with optical matrix elements, in VASP, 6 runs (192 atoms): 1,778 to 6,091 s each on 32 vCPUs (AMD EPYC)."]}